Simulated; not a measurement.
{"molecule": "GeMe3(NMe2)", "what": "How (dimethylamino)trimethylgermane ionises, takes up an electron and breaks into ions, in the gas", "formula": "C5H15GeN", "ligands": {"Me": "methyl", "NMe2": "dimethylamido"}, "about": "Each species is calculated as one molecule in vacuum, in its lowest form found. Molecules are chosen to fill series, and some have never been made.", "series": ["The ions of MMe3(NMe2), in the gas", "The ions of Ge(NMe2)X3, in the gas", "The ions of GeMe3X, in the gas", "The ions of GeMeₙ(NMe2), in the gas", "The ions of GeMe₄₋ₙ(NMe2)ₙ, in the gas", "Ions by the loss of Me from MMe3(NMe2), in the gas", "Ions by the loss of X from Ge(NMe2)X3, in the gas", "Ions by the loss of Me from GeMe3X, in the gas", "Ions by the loss of Me from GeMeₙ(NMe2), in the gas", "Ions by the loss of NMe2 from MMe3(NMe2), in the gas", "Ions by the loss of NMe2 from Ge(NMe2)X3, in the gas", "Ions by the loss of X from GeMe3X, in the gas", "Ions by the loss of NMe2 from GeMeₙ(NMe2), in the gas"], "method": {"program": "PySCF 2.15.1, with density fitting. Our own code converges most of its orbitals, by direct minimisation, moves the atoms, and does some of its sums in a faster order.", "structures": "Relaxed in ωB97X-D3(BJ) and def2-TZVP (def2-SVP on C and H past 12 atoms), with core potentials beyond Kr, and with diffuse s and p functions for an anion. Differences of its forces gave the harmonic vibrations. Hirshfeld's charges and spins rest on spherical, spin-restricted Hartree–Fock atoms in their ground configurations, with fractional fillings.", "search": "A neutral's shapes, conformers and spins were searched with the learned potential OrbMol-v2, and then with DFT. Each ion was relaxed in its likely spins, first in def2-SVP, from the neutral's structure, from forms that the potential proposed and, with up to 8 atoms, from stretched and bent ones. NMe2⁺ also started with a hydrogen moved on to the radical's N, O or S. An ion is given in the lowest form that any start reached, even if its bonds changed. Other isomers weren't searched for, and may lie lower.", "energies": "Differences of single points on those structures, with all electrons and scalar relativity (X2C), in x2c-TZVPPall with diffuse s, p and d functions (on H, x2c-TZVPall with a diffuse s). Each electronic state is the lowest found in ωB97X-D3(BJ), and the other methods start from it. Open shells are unrestricted, and so is a singlet where that was found to lower it. The main method is ωB97M-V, whose VV10 term is added after convergence, and B2GP-PLYP is a double hybrid. Each species has the spin that is lowest in ωB97M-V, unless all three other functionals put another lower. PBE0, and r²SCAN more so, tend to spread a hole or an extra electron too widely, which makes such ions too stable. An anion counts only if it holds its electron, in ωB97M-V and at its own structure, since the energy of one that doesn't depends on the basis.", "CCSD(T)": "On BHandHLYP's determinant of the same state, in x2c-QZVPPall with diffuse s to f functions (on H, x2c-TZVPPall with diffuse s and p). The empty orbitals are cut to the natural ones with fillings over about 10⁻⁴, and MP2 adds the rest. The valence is correlated, with the outer core of groups 1 to 12 and the filled d shell of groups 13 and 14. It isn't extrapolated to a complete basis.", "shared_terms": "Every method's value includes the same spin–orbit shift, from two-component X2C with Boettger's screening, in a split-valence basis, with 30% exact and 70% non-collinear Slater exchange, whose spin part is scaled where a transition metal's spin would otherwise change. In tests that scaling itself lowered a state by up to 0.14 eV (2% of an ionisation energy), and which states had it isn't recorded. The shift can also miss much of a degenerate level's lowering, which matters most in small radicals of heavy metals. Adiabatic values and thresholds are for 0 K, with the same unscaled zero-point energies. Vertical ones have none. An affinity is positive where the anion lies below the neutral.", "neutrals_whose_search_was_refined_in_PBE0-D3(BJ)_in_dft": ["GeMe3(NMe2)", "GeMe2(NMe2)", "CH3", "GeMe3", "NMe2"]}, "checks_against_measurements": ["On 58 measured vertical ionisation energies of main-group molecules (all closed-shell, and mostly halides, hydrides and organics), ωB97M-V is off by a mean of 0.14 eV (1.3%), which passes the limit of 3% that was set beforehand, as do its trends. It had no case like this one, so this counts as unchecked.", "On 34 measured adiabatic ionisation energies of main-group molecules (mostly small hydrides, halides and alkyls, and none of Ga, In, Sn or Zn), ωB97M-V is off by a mean of 0.16 eV (1.6%), which passes the limit of 3% that was set beforehand, as do its trends. It had no case like this one, so this counts as unchecked.", "On 16 measured thresholds of dissociative ionisation (of halomethanes, three hydrides and three carbonyls), ωB97M-V is off by a mean of 0.25 eV (2.1%), which passes the limit of 3% that was set beforehand, as do its trends. It had no case like this one, so this counts as unchecked.", "Vertical affinities and the other thresholds have no check of their own."], "check_of_the_search": "120 of these molecules, of up to 25 atoms, were drawn at random and calculated again from other starts, with twice the search. Of 63 main-group ones, 59 kept their ionisation energies and adiabatic affinity within 0.05 eV (about 0.5% of an ionisation energy), and in 1 a value changed by over 0.2 eV or only one search found the ion. Of 57 with a transition metal, 54 kept their ionisation energies and adiabatic affinity within 0.05 eV (about 0.5% of an ionisation energy), and in none a value changed by over 0.2 eV or only one search found the ion.", "check_in_a_second_code": "Psi4 1.11 repeated ωB97M-V's single points for 56 small molecules drawn at random, from its own first guess and with no search for the electronic state. Of 99 adiabatic ionisation energies and affinities, 88 agree within 0.02 eV (about 0.2% of an ionisation energy, or 1% of an affinity), and 9 differ by over 0.1 eV. In 8 of those Psi4's total energies are the higher, as they would be if it stopped in a higher state. The median difference is 0.3 meV. ", "ionisation": {"vertical_ionisation_energy": {"eV": {"ωB97M-V": 7.85, "PBE0-D3(BJ)": 7.66, "r²SCAN-D4": 7.55, "B2GP-PLYP-D3(BJ)": 7.84, "CCSD(T)": 7.93}, "agreement": "They agree on its sign, and span 0.38 eV (5% of ωB97M-V's).", "of_which_eV": {"spin–orbit": 0.0}}, "adiabatic_ionisation_energy": {"eV": {"ωB97M-V": 7.22, "PBE0-D3(BJ)": 7.05, "r²SCAN-D4": 6.97, "B2GP-PLYP-D3(BJ)": 7.21, "CCSD(T)": 7.34}, "agreement": "They agree on its sign, and span 0.37 eV (5% of ωB97M-V's).", "of_which_eV": {"zero-point": -0.02, "spin–orbit": 0.0}}, "the_ion's_relaxation_from_the_neutral's_structure_in_ωB97M-V_eV": -0.61, "the_orbital_that_is_emptied_in_ωB97M-V": {"percent_on": {"N 2p": 69, "H 1s": 17, "C 2p": 9}, "rms_radius_Å": 1.6, "without_that_electron_it_is_a": "doublet"}}, "attachment": {"notes": ["At the neutral's structure, GeMe3(NMe2)⁻ isn't bound in these calculations, so no vertical affinity is given.", "No form of GeMe3(NMe2)⁻ was found that holds its electron and lies less than 1 eV above GeMe3(NMe2), in ωB97X-D3(BJ) and without zero-point energy."]}, "breaking": {"a_threshold_is": "The least energy that an electron has to bring, for two parts at rest in their lowest forms. An ion can appear later than that, since no barrier or rate of breaking is calculated, and attachment happens only at the molecule's resonances, which aren't calculated either. A negative threshold means that the step gives out energy. To break a bond into neutrals or an ion pair, an electron usually has to excite the molecule first, which can take several eV more than the energy given. Only the breaks that are listed were calculated, and another, such as one within a ligand or the loss of H2 or HX, may need less.", "breaks": [{"parts": [{"species": "GeMe2(NMe2)", "name": "(dimethylamido)dimethylgermanium", "spins": {"GeMe2(NMe2)": "doublet", "GeMe2(NMe2)⁺": "singlet", "GeMe2(NMe2)⁻": "singlet"}, "in_ωB97M-V_eV": {"adiabatic ionisation energy": 5.68, "adiabatic electron affinity": 1.32}}, {"species": "CH3", "name": "methyl radical", "spins": {"CH3": "doublet", "CH3⁺": "singlet", "CH3⁻": "singlet"}, "in_ωB97M-V_eV": {"adiabatic ionisation energy": 9.74, "adiabatic electron affinity": 0.05}}], "thresholds": [{"bond dissociation energy at 0 K": "GeMe3(NMe2) → GeMe2(NMe2) + CH3", "eV": {"ωB97M-V": 3.3, "PBE0-D3(BJ)": 3.17, "r²SCAN-D4": 2.96, "B2GP-PLYP-D3(BJ)": 3.24, "CCSD(T)": 3.34}, "agreement": "They agree on its sign, and span 0.38 eV (12% of ωB97M-V's).", "of_which_eV": {"zero-point": -0.2, "spin–orbit": 0.0}}, {"dissociative ionisation": "e⁻ + GeMe3(NMe2) → GeMe2(NMe2)⁺ + CH3 + 2 e⁻", "eV": {"ωB97M-V": 8.98, "PBE0-D3(BJ)": 8.88, "r²SCAN-D4": 8.75, "B2GP-PLYP-D3(BJ)": 8.87, "CCSD(T)": 9.0}, "agreement": "They agree on its sign, and span 0.25 eV (3% of ωB97M-V's).", "of_which_eV": {"zero-point": -0.14, "spin–orbit": 0.0}, "dissociation_energy_of_GeMe3(NMe2)⁺_into_these_in_ωB97M-V_eV": 1.76}, {"dissociative ionisation": "e⁻ + GeMe3(NMe2) → GeMe2(NMe2) + CH3⁺ + 2 e⁻", "eV": {"ωB97M-V": 13.03, "PBE0-D3(BJ)": 13.16, "r²SCAN-D4": 13.12, "B2GP-PLYP-D3(BJ)": 13.01, "CCSD(T)": 13.14}, "agreement": "They agree on its sign, and span 0.15 eV (1% of ωB97M-V's).", "of_which_eV": {"zero-point": -0.16, "spin–orbit": 0.0}, "dissociation_energy_of_GeMe3(NMe2)⁺_into_these_in_ωB97M-V_eV": 5.81}, {"dissociative attachment": "e⁻ + GeMe3(NMe2) → GeMe2(NMe2)⁻ + CH3", "eV": {"ωB97M-V": 1.97, "PBE0-D3(BJ)": 2.0, "r²SCAN-D4": 1.78, "B2GP-PLYP-D3(BJ)": 2.0, "CCSD(T)": 2.0}, "agreement": "They agree on its sign, and span 0.22 eV (11% of ωB97M-V's).", "of_which_eV": {"zero-point": -0.29, "spin–orbit": 0.0}}, {"dissociative attachment": "e⁻ + GeMe3(NMe2) → GeMe2(NMe2) + CH3⁻", "eV": {"ωB97M-V": 3.24, "PBE0-D3(BJ)": 3.24, "r²SCAN-D4": 3.09, "B2GP-PLYP-D3(BJ)": 3.29, "CCSD(T)": 3.28}, "agreement": "They agree on its sign, and span 0.20 eV (6% of ωB97M-V's).", "of_which_eV": {"zero-point": -0.23, "spin–orbit": 0.0}}, {"ion pair": "e⁻ + GeMe3(NMe2) → GeMe2(NMe2)⁺ + CH3⁻ + e⁻", "eV": {"ωB97M-V": 8.93, "PBE0-D3(BJ)": 8.95, "r²SCAN-D4": 8.88, "B2GP-PLYP-D3(BJ)": 8.92, "CCSD(T)": 8.94}, "agreement": "They agree on its sign, and span 0.07 eV (1% of ωB97M-V's).", "of_which_eV": {"zero-point": -0.17, "spin–orbit": 0.0}}]}, {"parts": [{"species": "GeMe3", "name": "trimethylgermanium", "spins": {"GeMe3": "doublet", "GeMe3⁺": "singlet", "GeMe3⁻": "singlet"}, "in_ωB97M-V_eV": {"adiabatic ionisation energy": 6.23, "adiabatic electron affinity": 1.22}}, {"species": "NMe2", "name": "dimethylaminyl radical", "spins": {"NMe2": "doublet", "NMe2⁺": "singlet", "NMe2⁻": "singlet"}, "in_ωB97M-V_eV": {"adiabatic ionisation energy, to NMe2⁺ (rearranged)": 5.76, "adiabatic electron affinity": 0.47}, "notes": ["NMe2⁺ has 1 stretched or broken C–H bond (1.97 Å) and 1 new N–H contact at a bonding distance (1.02 Å).", "In the search's def2-SVP, the lowest form with the neutral's bonds is a triplet 3.2 eV higher, which may not be a minimum."]}], "thresholds": [{"bond dissociation energy at 0 K": "GeMe3(NMe2) → GeMe3 + NMe2", "eV": {"ωB97M-V": 3.23, "PBE0-D3(BJ)": 3.08, "r²SCAN-D4": 2.94, "B2GP-PLYP-D3(BJ)": 3.29, "CCSD(T)": 3.37}, "agreement": "They agree on its sign, and span 0.43 eV (13% of ωB97M-V's).", "of_which_eV": {"zero-point": -0.16, "spin–orbit": 0.0}}, {"dissociative ionisation": "e⁻ + GeMe3(NMe2) → GeMe3⁺ + NMe2 + 2 e⁻", "eV": {"ωB97M-V": 9.47, "PBE0-D3(BJ)": 9.34, "r²SCAN-D4": 9.3, "B2GP-PLYP-D3(BJ)": 9.54, "CCSD(T)": 9.69}, "agreement": "They agree on its sign, and span 0.39 eV (4% of ωB97M-V's).", "of_which_eV": {"zero-point": -0.16, "spin–orbit": 0.0}, "dissociation_energy_of_GeMe3(NMe2)⁺_into_these_in_ωB97M-V_eV": 2.24}, {"dissociative ionisation": "e⁻ + GeMe3(NMe2) → GeMe3 + NMe2⁺ (rearranged) + 2 e⁻", "eV": {"ωB97M-V": 8.99, "PBE0-D3(BJ)": 8.97, "r²SCAN-D4": 8.93, "B2GP-PLYP-D3(BJ)": 9.02, "CCSD(T)": 9.1}, "agreement": "They agree on its sign, and span 0.17 eV (2% of ωB97M-V's).", "of_which_eV": {"zero-point": -0.01, "spin–orbit": 0.0}, "dissociation_energy_of_GeMe3(NMe2)⁺_into_these_in_ωB97M-V_eV": 1.76}, {"dissociative attachment": "e⁻ + GeMe3(NMe2) → GeMe3⁻ + NMe2", "eV": {"ωB97M-V": 2.01, "PBE0-D3(BJ)": 1.98, "r²SCAN-D4": 1.81, "B2GP-PLYP-D3(BJ)": 2.12, "CCSD(T)": 2.11}, "agreement": "They agree on its sign, and span 0.31 eV (15% of ωB97M-V's).", "of_which_eV": {"zero-point": -0.23, "spin–orbit": 0.0}}, {"dissociative attachment": "e⁻ + GeMe3(NMe2) → GeMe3 + NMe2⁻", "eV": {"ωB97M-V": 2.76, "PBE0-D3(BJ)": 2.68, "r²SCAN-D4": 2.54, "B2GP-PLYP-D3(BJ)": 2.82, "CCSD(T)": 2.86}, "agreement": "They agree on its sign, and span 0.32 eV (12% of ωB97M-V's).", "of_which_eV": {"zero-point": -0.23, "spin–orbit": 0.0}}, {"ion pair": "e⁻ + GeMe3(NMe2) → GeMe3⁻ + NMe2⁺ (rearranged) + e⁻", "eV": {"ωB97M-V": 7.77, "PBE0-D3(BJ)": 7.87, "r²SCAN-D4": 7.8, "B2GP-PLYP-D3(BJ)": 7.86, "CCSD(T)": 7.84}, "agreement": "They agree on its sign, and span 0.10 eV (1% of ωB97M-V's).", "of_which_eV": {"zero-point": -0.08, "spin–orbit": 0.0}}]}], "notes": ["In ωB97M-V the lowest dissociative ionisation here is e⁻ + GeMe3(NMe2) → GeMe2(NMe2)⁺ + CH3 + 2 e⁻, at 8.98 eV. It's the lowest in the other methods too.", "In ωB97M-V the lowest dissociative attachment here is e⁻ + GeMe3(NMe2) → GeMe2(NMe2)⁻ + CH3, at 1.97 eV. Another is lower in PBE0-D3(BJ)."]}, "structures": [{"species": "GeMe3(NMe2)", "spin": "singlet", "in_ωB97X-D3(BJ)": {"parts": [{"part": "Ge", "count": 1, "Hirshfeld_charge_e": 0.44}, {"part": "Me", "count": 3, "distances_Å": {"Ge–C": 1.948}, "Hirshfeld_charge_e": -0.09}, {"part": "NMe2", "count": 1, "distances_Å": {"Ge–N": 1.854}, "Hirshfeld_charge_e": -0.16}], "angles_degrees": {"C–Ge–C": [110, 111], "C–Ge–N": [108, 111]}, "zero_point_energy_eV": 5.247, "atoms_Å": "Ge 0.000 0.000 0.000; C -1.833 0.634 -0.178; H -2.537 -0.007 0.373; H -2.129 0.628 -1.238; H -1.922 1.662 0.203; C 1.195 0.993 -1.174; H 0.804 0.980 -2.203; H 2.204 0.554 -1.190; H 1.273 2.040 -0.845; C 0.091 -1.912 -0.409; H -0.565 -2.486 0.263; H -0.227 -2.103 -1.446; H 1.120 -2.287 -0.291; C -0.332 -0.205 2.781; N 0.536 0.322 1.745; C 1.935 0.069 2.034; H -0.093 0.257 3.756; H -0.247 -1.306 2.911; H -1.385 0.027 2.558; H 2.220 0.536 2.995; H 2.182 -1.013 2.111; H 2.577 0.507 1.255"}}, {"species": "GeMe3(NMe2)⁺", "spin": "doublet", "⟨S²⟩_in_ωB97M-V": 0.75, "starts_relaxed": {"by the learned potential": 24, "by DFT": 2}, "in_ωB97X-D3(BJ)": {"parts": [{"part": "Ge", "count": 1, "Hirshfeld_charge_e": 0.5, "Hirshfeld_spin": 0.02}, {"part": "Me", "count": 3, "distances_Å": {"Ge–C": 1.932}, "Hirshfeld_charge_e": 0.0, "Hirshfeld_spin": 0.02}, {"part": "NMe2", "count": 1, "distances_Å": {"Ge–N": 1.988}, "Hirshfeld_charge_e": 0.5, "Hirshfeld_spin": 0.94}], "angles_degrees": {"C–Ge–C": [115, 116], "C–Ge–N": [101, 102, 104]}, "zero_point_energy_eV": 5.229, "atoms_Å": "Ge 0.000 0.000 0.000; C -1.653 0.981 0.187; H -2.351 0.478 0.871; H -2.133 1.041 -0.802; H -1.471 2.006 0.541; C 1.376 0.895 -1.011; H 1.035 0.970 -2.055; H 2.319 0.330 -1.008; H 1.555 1.916 -0.644; C -0.189 -1.890 -0.347; H -0.918 -2.359 0.329; H -0.554 -2.016 -1.378; H 0.776 -2.408 -0.260; C -0.073 -0.631 2.913; N 0.680 0.012 1.868; C 1.882 0.704 2.254; H -0.251 0.081 3.739; H 0.525 -1.465 3.326; H -1.026 -1.017 2.533; H 1.643 1.781 2.349; H 2.266 0.343 3.219; H 2.645 0.609 1.468"}}], "run_times": ["ωB97X-D3(BJ) relaxations of a neutral species, with its vibrations, and its single points in four functionals and with spin–orbit coupling, and its ions at that structure, its Hartree–Fock orbitals and its dipole in small fields, in PySCF, 2 runs (18 to 22 atoms): 942 to 1,457 s each on 8 vCPUs (AMD EPYC, Intel Xeon).", "CCSD(T) in a quadruple-zeta basis, in PySCF, 9 runs (18 to 22 atoms): 443 to 12,088 s each on 32 vCPUs (AMD EPYC, Intel Xeon).", "search over the ions' shapes, conformers and spins, with the learned potential OrbMol-v2, 5 runs (4 to 22 atoms): 24 to 118 s each on 4 vCPUs (AMD EPYC).", "ωB97X-D3(BJ) relaxations of a cation, with its vibrations, and its single points in four functionals and with spin–orbit coupling, in PySCF, 2 runs (18 to 22 atoms): 438 to 1,012 s each on 8 vCPUs (AMD EPYC, Intel Xeon).", "ωB97X-D3(BJ) relaxations of an anion, in PySCF (22 atoms): 666 s on 8 vCPUs (AMD EPYC).", "ωB97X-D3(BJ) relaxations of an anion, with its vibrations, and its single points in four functionals and with spin–orbit coupling, in PySCF (18 atoms): 755 s on 8 vCPUs (AMD EPYC).", "ωB97X-D3(BJ) relaxations of a neutral species, with its vibrations, and its single points in four functionals and with spin–orbit coupling, and its ions at that structure, its Hartree–Fock orbitals and its dipole in small fields, in PySCF, 3 runs (4 to 13 atoms): 35 to 501 s each on 4 vCPUs (AMD EPYC).", "CCSD(T) in a quadruple-zeta basis, in PySCF, 6 runs (4 to 9 atoms): 9 to 250 s each on 4 vCPUs (AMD EPYC, Intel Xeon).", "ωB97X-D3(BJ) relaxations of a cation, with its vibrations, and its single points in four functionals and with spin–orbit coupling, in PySCF, 3 runs (4 to 13 atoms): 17 to 263 s each on 4 vCPUs (AMD EPYC, Intel Xeon).", "ωB97X-D3(BJ) relaxations of an anion, with its vibrations, and its single points in four functionals and with spin–orbit coupling, in PySCF, 3 runs (4 to 13 atoms): 29 to 331 s each on 4 vCPUs (AMD EPYC).", "CCSD(T) in a quadruple-zeta basis, in PySCF, 6 runs (13 atoms): 97 to 947 s each on 16 vCPUs (AMD EPYC)."]}